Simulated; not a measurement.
{"formula": "TiNi", "space_group": "Pm-3m", "property": "the elastic constants, and the bulk, shear and Young's moduli", "method": {"name": "small strains, starting from the crystal as relaxed in AM05", "program": "VASP 6.6.1", "run_in": "AM05", "as_run": ["VASP strained the relaxed crystal, in AM05."], "in_general": "The cell is strained slightly along each independent direction, its atoms are relaxed, and the elastic constants are read from the stresses, in the ground state's own method and magnetic order. The moduli are Hill's means for a dense polycrystal at 0 K. They say how a perfect crystal gives at first, and nothing of when it yields or breaks. Our DFT code, VASP or ABINIT gives the forces and stresses, and our own scripts fit the constants to them. Outside our DFT code they also relax the atoms, and they correct VASP's stress for its cutoff."}, "notes": ["VASP strained the relaxed crystal, in AM05."], "caution": "Some of these results are doubtful; see the notes after them.", "values": {"bulk_modulus_in_GPa": 176, "shear_modulus_in_GPa": 30, "Young's_modulus_in_GPa": 86}, "structure": {"cell": {"a": 2.967}, "sites": [["Ti", "1a", 0, 0, 0], ["Ni", "1b", 0.5, 0.5, 0.5]], "relaxed_in": "AM05", "starting_structure": "a calculated one from the Materials Project"}, "notes_on_the_results": {"notes": ["Elastic constants in GPa (atoms relaxed under strains of about 2%): C₁₁ = 193, C₁₂ = 167, C₄₄ = 53.3.", "A polycrystal, by Hill's mean: bulk modulus 176 GPa, shear modulus 30.2 GPa, Young's modulus 85.8 GPa, Poisson's ratio 0.42. The crystal is so anisotropic that the mean is only a rough guide, since Reuss's and Voigt's bounds put the shear modulus between 23.4 and 37.1 GPa."]}, "run_times": {"this_calculation": ["The learned potential PET-OMat, finite-difference Hessian to precondition DFT's relaxation, 2 runs (2 atoms): 1 s each on 4 vCPUs (AMD EPYC).", "VASP, AM05 relaxation in a fixed cell for the elastic constants, 2 runs (2 atoms, 27×27×27 k-mesh, 1 step): 2.9 to 4.2 min each on 16 vCPUs.", "Together these used 1.9 vCPU-hours."]}}